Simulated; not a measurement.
{"formula": "Rb2BeBr4", "space_group": "P2_1/m", "property": "spin–orbit splittings at the band edges", "method": {"name": "r²SCAN with spin–orbit coupling", "program": "dft", "known_error": "In our tests on 11 semiconductors with no atom heavier than tellurium, r²SCAN's split-off energies were typically 5% under the measured ones (in Carrier and Wei, arXiv:cond-mat/0403409), while its gaps are usually too narrow, and its spin splittings have had only one test against measurement (Sakano et al., arXiv:1205.3005)."}, "notes": ["The bands, and so the gap, were made self-consistent with spin–orbit coupling, with no atom moved.", "The crystal has an inversion, which with time reversal keeps every level twofold, so no band's spins are split.", "The remaining notes are on the crystal's structure and ground state.", "The gap of a halide in r²SCAN+rVV10 is typically 25 to 35% too narrow, by our tests."], "values": {"r²SCAN_gap_without_the_coupling_eV": 5.24, "r²SCAN_gap_with_the_coupling_eV": 5.17, "valence_top_at": "Γ", "conduction_bottom_at": "Γ", "valence_spin_splitting_meV": 0, "valence_spin_splitting_coefficient_α_eV_Å": 0, "conduction_spin_splitting_meV": 0, "conduction_spin_splitting_coefficient_α_eV_Å": 0}, "structure": {"cell": {"a": 6.85, "b": 7.206, "c": 9.589, "beta": 109.88}, "sites": [["Rb", "2e", 0.1634, 0.25, 0.4001], ["Rb", "2e", 0.3027, 0.25, 0.9692], ["Be", "2e", 0.6743, 0.25, 0.7731], ["Br", "2e", 0.834, 0.25, 0.0195], ["Br", "2e", 0.8981, 0.25, 0.6553], ["Br", "4f", 0.4769, 0.0049, 0.7137]], "relaxed_in": "r²SCAN+rVV10", "starting_structure": "a calculated one from the Alexandria database"}, "ground_state": {"method": "r²SCAN+rVV10", "program": "dft", "energy_above_hull_meV_per_atom": 0, "magnetic_order": "none"}, "notes_on_the_results": {"notes": ["Without the coupling, neither edge is a threefold level that lies clear of the other bands, so no split-off energy is given."]}, "run_times": {"this_property": ["r²SCAN single point (14 atoms, 24 k-points): 5 s on 4 vCPUs (AMD EPYC).", "r²SCAN single point (14 atoms, 90 k-points): 9 s on 16 vCPUs (Intel Xeon).", "r²SCAN single point with band energies (14 atoms, 24 k-points, bands at 76 k-points): 8 s on 16 vCPUs (Intel Xeon).", "r²SCAN single point with band energies (14 atoms, 24 k-points, bands at 16 k-points): 7 s on 4 vCPUs (AMD EPYC).", "r²SCAN+SOC single point with band energies (14 atoms, 24 k-points, with a search for the band edges over many further k-points): 8 s on 16 vCPUs (AMD EPYC).", "Together these used 7.5 vCPU-minutes."]}}